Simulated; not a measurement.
{"formula": "RbBr", "space_group": "Fm-3m", "property": "the elastic constants, and the bulk, shear and Young's moduli", "method": {"name": "small strains, starting from the crystal as relaxed in r²SCAN+D4", "program": "our DFT code", "run_in": "r²SCAN+D4", "as_run": ["Our DFT code strained the relaxed crystal, in r²SCAN+D4."], "in_general": "The cell is strained slightly along each independent direction, its atoms are relaxed, and the elastic constants are read from the stresses, in the ground state's own method and magnetic order. The moduli are Hill's means for a dense polycrystal at 0 K. They say how a perfect crystal gives at first, and nothing of when it yields or breaks. Our DFT code, VASP or ABINIT gives the forces and stresses, and our own scripts fit the constants to them. Outside our DFT code they also relax the atoms, and they correct VASP's stress for its cutoff."}, "notes": ["Our DFT code strained the relaxed crystal, in r²SCAN+D4."], "caution": "Some of these results are doubtful; see the notes after them.", "values": {"bulk_modulus_in_GPa": 15, "shear_modulus_in_GPa": 7, "Young's_modulus_in_GPa": 19}, "structure": {"cell": {"a": 6.897}, "sites": [["Rb", "4a", 0, 0, 0], ["Br", "4b", 0.5, 0.5, 0.5]], "relaxed_in": "r²SCAN+D4", "starting_structure": "a measured one from the Crystallography Open Database"}, "notes_on_the_results": {"notes": ["Elastic constants in GPa (atoms relaxed under strains of about 1%): C₁₁ = 36.4, C₁₂ = 3.7, C₄₄ = 3.9.", "A polycrystal, by Hill's mean: bulk modulus 14.6 GPa, shear modulus 7.2 GPa, Young's modulus 18.7 GPa, Poisson's ratio 0.29. The crystal is so anisotropic that the mean is only a rough guide, since Reuss's and Voigt's bounds put the shear modulus between 5.6 and 8.9 GPa.", "A scan of these strained cells with the program dftd4 found no sharp step in D4."]}, "run_times": {"this_calculation": ["Our DFT code, r²SCAN+D4 relaxation in a fixed cell for the elastic constants, 3 runs (2 atoms, 6×6×6 k-mesh, 1 step): 2 to 3 s each on 4 vCPUs (Intel Xeon), summing to 8 s.", "dftd4, D4 dispersion coefficients under strain (2 atoms): 1 s on 4 vCPUs (AMD EPYC).", "Together these used 36 vCPU-seconds."]}}